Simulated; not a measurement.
{"material": "amorphous SiO₂/largely crystalline HfO₂ with an oxide layer of 50% Ga and 50% Nb", "family": "dipole layers between amorphous silica and largely crystalline hafnia", "design": {"dopant": "Ga", "codopant": "Nb", "share": 50}, "added_cations_1e14_per_cm2": {"Ga": 3.63, "Nb": 3.63}, "method": "Learned potentials made this structure. NEP89 quenched the two films, and PET-MAD relaxed them, and then, with every mass set to 25 u, melted the middle of the stack at 5000 K, held it at 3200 K for 4.5 ps, cooled it to 1400 K in 9 ps and then to 100 K, and relaxed it. r²SCAN at 500 eV (PAW, Γ point, dipole correction) then relaxed it for up to 12 steps, towards 0.12 eV/Å. Atoms tagged 0 stayed where the potentials put them, and those tagged 2 moved as one body. The undoped stacks' and crystalline oxides' values were calculated beforehand in the DFT code, with the same PAW files. A threshold shift is the vacuum step of a blank, which is the same stack with a layer of HfO₂, less this stack's.", "check_against_measurements": "This method missed its check: for six elements, differences between mean shifts were 0.32 V off, where 0.25 was allowed and predicting no change gives 0.44. That supports a large change's direction, and not its size. The other quantities are unchecked. No measured shift was compared for Ga. No measured shift was compared for Nb.", "limits": "There is no silicon channel, gate metal or fixed charge, and the layer was put at the interface by hand. The potentials have no explicit long-range electrostatics. PET-MAD's energies favour large dipoles more than r²SCAN's do, so it probably exaggerates differences between layers. The slab's free faces can set its gap. The melt's height is fixed by an assumed volume for each oxide, which the added thickness mostly repeats.", "note": "This is one small glass. Its step scatters from glass to glass by 0.6 to 1.2 V, depending on the layer, so only the mean of many is a prediction. A state's shares are as the DFT code divides it among the atoms, and another division would give other shares.", "zero_of_the_shifts": "The blank only adds HfO₂ to HfO₂, which should shift nothing, yet its vacuum step lies 0.26 ± 0.05 V from that of the stack with no layer, for an unknown cause. So the zero of these shifts is unsure by about that much, and those from the blank were mostly more negative than the measured ones. This layer's mean shift is negative from the blank and positive from the stack with no layer, so the calculation doesn't show which way it moves a threshold.", "threshold_shift_of_all_cells_V": {"mean": -0.053, "standard_error": 0.07, "cells": 127, "mean_from_the_stack_with_no_layer": 0.209}, "r2SCAN": {"vacuum_step_hafnia_less_silica_eV": -0.6, "slab_gap_eV": 3.189, "highest_filled_state_shares": {"Si": 0.0, "O": 0.95, "Hf": 0.04, "Ga": 0.01, "Nb": 0.0}, "lowest_empty_state_shares": {"Si": 0.02, "O": 0.33, "Hf": 0.0, "Ga": 0.01, "Nb": 0.63}, "threshold_shift_V": -1.232, "largest_force_left_eV_per_angstrom": 0.197, "dopants": {"Ga": {"effective_coordination_number": 4.15, "oxygen_bond_angstrom": 1.871, "share_of_its_oxygens_on_Si": 0.5, "share_of_its_oxygens_on_Hf": 0.39}, "Nb": {"effective_coordination_number": 4.47, "oxygen_bond_angstrom": 1.899, "share_of_its_oxygens_on_Si": 0.47, "share_of_its_oxygens_on_Hf": 0.24}}, "Si_O_Si_bridges": 41, "oxygens_on_one_Si": 15, "O_O_bonds": 0}, "structure_from_the_learned_potentials": {"cell_angstrom": [10.5, 10.5, 29.0], "elements": "Si O O O O Si O Si O O O O O O O O Si O O O O Si Si O Si Si Si Si O O O O O O O O O Si O O O Si Si O O O Si O Si Si Si Si O O Si O O O O O O O Si Si O O Si Si O Si O O Hf O O O Hf O O Hf O Hf Hf Hf O O O Hf Hf Hf O O O O O O O O O O O Hf O Hf Hf O O O Hf Hf O Hf O Hf O O O O O Hf Hf O O O O O Hf O O O O Hf Hf O Hf O O O O O O O Hf Hf O O O O O Ga O Ga O O O Ga Nb O O O Nb Ga Nb O O O Nb O", "tags": "111110011001101000000000011101110111111111001001100110110110101100000001212111111121211212121212122122221121111111212222212221112212211122221222111111111111111111111111", "positions_angstrom": [[1.63, 9.456, 11.348], [7.263, 3.539, 11.015], [6.698, 1.05, 16.45], [5.173, 4.962, 11.357], [5.016, 2.973, 9.768], [8.188, 0.898, 6.767], [1.486, 5.811, 5.118], [4.656, 1.745, 10.819], [1.222, 7.949, 10.897], [5.612, 6.841, 7.114], [10.018, 4.666, 8.377], [6.076, 1.25, 11.404], [0.996, 5.642, 12.176], [2.063, 1.444, 7.738], [8.708, 9.055, 10.292], [3.98, 1.221, 5.789], [5.26, 0.381, 6.36], [0.76, 6.857, 7.433], [5.217, 0.581, 7.96], [10.128, 4.132, 5.871], [8.543, 2.496, 7.093], [6.962, 6.324, 7.913], [1.515, 7.2, 6.027], [6.756, 0.891, 5.955], [4.861, 9.972, 9.069], [1.847, 6.477, 11.09], [10.122, 2.139, 10.991], [6.541, 4.98, 15.368], [9.312, 0.175, 5.792], [0.612, 9.858, 12.553], [9.985, 3.752, 11.131], [2.311, 3.588, 13.881], [3.102, 7.544, 6.241], [10.093, 7.207, 14.986], [3.658, 2.226, 11.997], [4.072, 0.403, 10.115], [6.235, 9.374, 9.68], [10.012, 5.042, 12.072], [1.528, 10.313, 9.961], [0.031, 1.747, 9.44], [6.471, 5.356, 9.159], [7.358, 2.118, 11.864], [1.259, 4.335, 5.831], [4.125, 8.691, 8.376], [1.684, 5.712, 9.663], [7.865, 5.227, 7.047], [2.407, 1.551, 6.108], [8.696, 1.427, 11.269], [9.57, 5.703, 15.026], [0.943, 5.465, 8.254], [9.067, 4.085, 7.126], [7.698, 9.184, 9.029], [3.319, 6.608, 11.725], [0.387, 9.993, 7.657], [0.66, 0.723, 13.533], [5.703, 5.669, 16.562], [1.448, 0.438, 5.412], [0.594, 1.75, 12.213], [4.503, 2.379, 14.571], [7.754, 7.709, 8.346], [2.374, 0.855, 13.902], [8.077, 10.421, 8.112], [6.007, 4.202, 10.229], [3.256, 2.316, 13.588], [0.643, 8.482, 5.474], [5.111, 9.277, 6.035], [0.287, 9.986, 6.034], [4.492, 8.036, 6.919], [2.027, 2.975, 5.374], [0.948, 0.635, 8.658], [1.867, 4.512, 7.334], [9.44, 4.917, 13.576], [8.446, 9.786, 22.344], [8.143, 8.003, 18.282], [4.566, 9.78, 23.83], [3.542, 2.796, 20.286], [9.433, 0.96, 19.54], [8.869, 2.835, 20.19], [7.334, 1.061, 18.883], [2.116, 6.055, 18.411], [5.844, 6.259, 19.508], [4.678, 8.114, 19.655], [0.612, 1.025, 23.441], [2.141, 10.042, 18.768], [7.331, 1.038, 22.06], [8.634, 6.268, 20.3], [2.728, 6.409, 16.593], [5.863, 1.032, 23.454], [7.012, 6.419, 17.884], [3.204, 6.27, 22.35], [3.521, 9.809, 20.301], [1.757, 9.772, 23.868], [3.026, 8.162, 18.413], [4.566, 6.274, 23.831], [3.33, 6.238, 20.15], [1.758, 6.27, 23.868], [3.464, 4.416, 18.226], [7.011, 6.286, 23.882], [1.761, 2.771, 23.867], [0.616, 9.303, 19.672], [4.616, 4.53, 21.866], [0.614, 8.023, 23.445], [4.612, 1.028, 21.869], [0.613, 4.523, 23.444], [2.308, 2.726, 18.524], [8.074, 4.676, 18.204], [4.569, 2.782, 23.823], [6.389, 7.361, 11.73], [7.407, 2.694, 17.63], [9.6, 8.04, 19.724], [0.215, 6.575, 18.832], [5.128, 1.086, 19.742], [0.123, 1.959, 14.682], [9.629, 4.651, 19.597], [9.859, 1.037, 21.857], [1.411, 10.324, 16.914], [9.863, 8.031, 21.861], [4.616, 8.022, 21.872], [9.816, 9.786, 23.815], [5.862, 4.532, 23.456], [8.449, 6.286, 22.35], [3.499, 9.247, 15.666], [7.334, 8.034, 22.064], [7.012, 2.784, 23.876], [7.008, 9.784, 23.873], [8.595, 9.778, 20.289], [4.704, 4.529, 19.776], [5.527, 8.05, 17.575], [2.085, 1.023, 22.053], [9.817, 6.281, 23.823], [5.854, 9.721, 19.381], [8.447, 2.787, 22.345], [3.202, 9.774, 22.351], [0.959, 1.325, 19.165], [7.25, 9.801, 17.538], [5.414, 0.011, 13.894], [9.86, 4.534, 21.86], [2.089, 8.021, 22.06], [7.334, 4.539, 22.065], [2.085, 4.522, 22.054], [1.029, 4.228, 19.062], [9.819, 2.782, 23.817], [5.865, 8.03, 23.458], [3.202, 2.774, 22.346], [7.688, 9.019, 15.814], [5.864, 3.021, 19.091], [3.081, 9.442, 12.102], [5.865, 5.3, 13.935], [10.283, 10.268, 14.819], [6.18, 1.68, 14.741], [3.656, 1.073, 18.38], [9.19, 8.759, 14.887], [6.791, 3.438, 15.78], [9.318, 10.339, 17.621], [8.003, 5.765, 15.594], [1.089, 3.514, 15.187], [3.899, 9.585, 13.877], [4.572, 7.782, 13.804], [8.559, 8.599, 13.132], [9.089, 6.207, 11.346], [8.202, 7.814, 11.61], [3.922, 7.754, 16.612], [5.011, 6.374, 12.584], [9.387, 2.28, 17.554], [7.381, 2.194, 13.454], [0.058, 4.792, 15.914], [0.056, 0.961, 16.486], [1.512, 2.466, 16.695]]}, "structure_after_r2SCAN": {"cell_angstrom": [10.5, 10.5, 29.0], "elements": "Si O O O O Si O Si O O O O O O O O Si O O O O Si Si O Si Si Si Si O O O O O O O O O Si O O O Si Si O O O Si O Si Si Si Si O O Si O O O O O O O Si Si O O Si Si O Si O O Hf O O O Hf O O Hf O Hf Hf Hf O O O Hf Hf Hf O O O O O O O O O O O Hf O Hf Hf O O O Hf Hf O Hf O Hf O O O O O Hf Hf O O O O O Hf O O O O Hf Hf O Hf O O O O O O O Hf Hf O O O O O Ga O Ga O O O Ga Nb O O O Nb Ga Nb O O O Nb O", "tags": "111110011001101000000000011101110111111111001001100110110110101100000001212111111121211212121212122122221121111111212222212221112212211122221222111111111111111111111111", "positions_angstrom": [[1.602, 9.443, 11.303], [7.029, 3.656, 11.181], [6.616, 1.126, 16.336], [4.931, 5.182, 11.154], [4.96, 3.021, 9.725], [8.188, 0.898, 6.767], [1.486, 5.811, 5.118], [4.566, 1.785, 10.75], [1.177, 7.979, 10.755], [5.612, 6.841, 7.114], [10.018, 4.666, 8.377], [5.945, 1.299, 11.42], [0.521, 5.787, 12.054], [2.063, 1.444, 7.738], [8.674, 9.053, 10.306], [3.98, 1.221, 5.789], [5.26, 0.381, 6.36], [0.76, 6.857, 7.433], [5.217, 0.581, 7.96], [10.128, 4.132, 5.871], [8.543, 2.496, 7.093], [6.962, 6.324, 7.913], [1.515, 7.2, 6.027], [6.756, 0.891, 5.955], [4.861, 9.972, 9.069], [1.604, 6.474, 11.099], [9.956, 2.176, 10.871], [6.365, 5.051, 15.198], [9.312, 0.175, 5.792], [0.57, 9.872, 12.472], [9.747, 3.786, 11.012], [2.235, 3.662, 13.704], [3.102, 7.544, 6.241], [9.942, 7.248, 14.821], [3.5, 2.284, 11.844], [4.043, 0.398, 10.085], [6.245, 9.37, 9.677], [9.584, 5.099, 11.911], [1.542, 10.356, 9.953], [-0.035, 1.743, 9.362], [6.471, 5.36, 9.145], [7.234, 2.161, 11.858], [1.259, 4.335, 5.831], [4.125, 8.691, 8.376], [1.652, 5.675, 9.683], [7.865, 5.227, 7.047], [2.407, 1.551, 6.108], [8.499, 1.509, 11.081], [9.375, 5.761, 14.845], [0.943, 5.465, 8.254], [9.067, 4.085, 7.126], [7.717, 9.188, 9.017], [2.947, 6.5, 11.99], [0.387, 9.993, 7.657], [0.546, 0.761, 13.417], [5.496, 5.898, 16.27], [1.448, 0.438, 5.412], [0.406, 1.765, 12.09], [4.426, 2.409, 14.376], [7.754, 7.709, 8.346], [2.277, 0.901, 13.768], [8.077, 10.421, 8.112], [5.878, 4.288, 10.228], [3.143, 2.356, 13.443], [0.643, 8.482, 5.474], [5.111, 9.277, 6.035], [0.287, 9.986, 6.034], [4.492, 8.036, 6.919], [2.027, 2.975, 5.374], [0.948, 0.635, 8.658], [1.867, 4.512, 7.334], [9.056, 4.973, 13.429], [8.477, 9.888, 22.105], [8.14, 8.078, 18.075], [4.596, 9.881, 23.591], [3.53, 2.872, 20.047], [9.424, 1.091, 19.328], [8.851, 2.955, 19.965], [7.319, 1.16, 18.715], [2.116, 6.16, 18.162], [5.838, 6.326, 19.216], [4.671, 8.166, 19.399], [0.642, 1.127, 23.202], [2.207, 10.037, 18.41], [7.362, 1.139, 21.822], [8.666, 6.373, 20.076], [2.654, 6.481, 16.33], [5.894, 1.134, 23.216], [7.011, 6.555, 17.585], [3.234, 6.372, 22.111], [3.538, 9.931, 20.031], [1.788, 9.874, 23.63], [3.035, 8.157, 18.217], [4.597, 6.376, 23.593], [3.339, 6.315, 19.936], [1.789, 6.372, 23.63], [3.444, 4.509, 17.993], [7.042, 6.388, 23.644], [1.792, 2.873, 23.629], [0.721, 9.277, 19.353], [4.647, 4.632, 21.628], [0.645, 8.125, 23.207], [4.643, 1.129, 21.63], [0.644, 4.624, 23.206], [2.29, 2.808, 18.314], [8.019, 4.787, 17.987], [4.6, 2.884, 23.585], [5.968, 7.582, 11.778], [7.358, 2.805, 17.486], [9.645, 8.125, 19.485], [0.174, 6.604, 18.534], [5.081, 1.149, 19.508], [0.06, 2.042, 14.529], [9.625, 4.765, 19.348], [9.89, 1.139, 21.618], [1.355, 10.407, 16.617], [9.894, 8.133, 21.623], [4.647, 8.124, 21.633], [9.847, 9.888, 23.576], [5.893, 4.634, 23.218], [8.48, 6.388, 22.111], [3.453, 9.323, 15.682], [7.365, 8.136, 21.825], [7.042, 2.885, 23.638], [7.039, 9.886, 23.635], [8.659, 9.865, 20.041], [4.684, 4.635, 19.545], [5.53, 8.15, 17.346], [2.116, 1.124, 21.814], [9.848, 6.382, 23.584], [5.858, 9.795, 19.163], [8.478, 2.889, 22.107], [3.233, 9.875, 22.112], [0.925, 1.344, 18.825], [7.214, 9.892, 17.401], [5.308, -0.014, 13.848], [9.891, 4.636, 21.622], [2.12, 8.123, 21.821], [7.364, 4.641, 21.827], [2.116, 4.624, 21.816], [1.032, 4.294, 18.894], [9.85, 2.884, 23.578], [5.895, 8.132, 23.22], [3.232, 2.876, 22.108], [7.569, 9.067, 15.653], [5.828, 3.109, 18.882], [3.04, 9.342, 12.083], [5.75, 5.253, 13.721], [10.125, 10.366, 14.651], [6.07, 1.672, 14.651], [3.639, 1.159, 18.11], [9.087, 8.835, 14.763], [6.604, 3.546, 15.687], [9.279, 10.437, 17.426], [7.818, 5.863, 15.465], [1.005, 3.619, 15.001], [3.781, 9.595, 13.904], [4.404, 7.669, 14.064], [8.389, 8.524, 13.033], [8.585, 6.203, 11.196], [7.826, 7.876, 11.531], [4.116, 7.563, 16.146], [4.73, 6.401, 12.582], [9.344, 2.395, 17.388], [7.373, 2.114, 13.439], [-0.127, 4.827, 15.679], [0.012, 1.083, 16.34], [1.483, 2.605, 16.487]]}, "run_times": ["melt and quench of 2 cells with the learned potential PET-MAD, 64 runs (168 atoms): 3,096 to 5,842 s each on 4 vCPUs (AMD EPYC, Intel Xeon).", "r²SCAN relaxation, 127 runs (168 atoms): 116 to 860 s each on 16 vCPUs (AMD EPYC, Intel Xeon).", "HSE06 single point, 4 runs (168 atoms): 423 to 811 s each on 16 vCPUs (AMD EPYC, Intel Xeon)."]}